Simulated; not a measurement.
{"fragment": "CH3CH2C", "formula": "C3H5", "face": "Al₃Ta(110)", "about": "Part of a network of reactions for the thermal atomic layer deposition of Al3Ta on itself. The slab was cut from the crystal at rev-vdW-DF2's lattice (a = 3.846, c = 8.550 Å), and is 8.1 Å thick, with its lowest 57% of atoms held and Al outermost. In rev-vdW-DF2 it had the lowest surface energy of 23 endings of 9 low-index faces that aren't polar, each in its smallest cell, at chemical potentials midway between those of the film's equilibria with its two neighbouring solids. In rev-vdW-DF2's tests of this slab with Cl, CO and an adatom, a finer k-mesh than the energies' moved an energy of adsorption by up to 0.01 eV (0.7%), a wider cell (where the site was the same) by 0.01 eV (0.6%), and more held layers by 0.04 eV (2.3%), where the percentages are of those energies' mean size.", "method": "Plane-wave PAW DFT. rev-vdW-DF2 made the structures and vibrations, from starts that learned potentials proposed, and r²SCAN+rVV10, optB88-vdW and RPBE are single points on those structures. optB88-vdW is close kin to rev-vdW-DF2, so their agreement shows little, and RPBE has no dispersion, so it binds large fragments too weakly. A star marks what is adsorbed. Each fragment is alone in its cell on a clean face, where a film that grows is crowded and rough. Energies are electronic, with no zero-point energy unless they say so. The slab is Al66Ta18, with its lowest 48 atoms held, in a cell of 1.40 nm² by 25 Å, with a dipole correction. Its k-mesh is 2×2 shifted for structures and 3×3 for energies, which are extrapolated from a Gaussian smearing of 0.2 eV. Each energy had a search for lower electronic states. rev-vdW-DF2's also tested for a magnet, and the other methods have spin only where it found one. Free molecules and solids were relaxed in rev-vdW-DF2 too, in cells and meshes of their own, and each method has one cutoff for them and the slab. Atoms count as bonded within 1.22 times the sum of their covalent radii plus 0.1 Å, and hollows of different stacking aren't told apart. Wavenumbers are with the slab held still, so by the reduced mass the stretch of a bond to one of its atoms is too low, by up to about half where that atom is much the lighter.", "search": "The learned potential PET-MAD relaxed 112 starts, which were made by docking it at random sites. It then tried 64 changes to the lowest. Another learned potential relaxed 144 more starts. DFT relaxed 3 of the proposed structures.", "known_errors": ["Against 9 binding energies of H, O and small molecules on Ru, Rh and Ir, derived from measurements, the mean absolute error was 0.33 eV (29% of the mean size) in rev-vdW-DF2, 0.49 (43%) in r²SCAN+rVV10, 0.33 (29%) in optB88-vdW and 0.29 (25%) in RPBE. In rev-vdW-DF2, all of them were too strong. RPBE's error is mostly that of NH₃ and two alkanes, which it binds too weakly or not at all. In rev-vdW-DF2, 7 differences between them of over 0.2 eV (0.61 on average) were 25% off, and 100% had the right sign. So rev-vdW-DF2 missed our pass mark (0.2 eV and 25%, with differences under 50% off and 85% right in sign). Trends between faces are barely tested. No measured case had a halogen, a precursor or a large ligand, or was on Mo or a compound.", "A random 75 early fragments were searched again, about three times as hard and from another seed. In rev-vdW-DF2 that found a state over 0.1 eV lower (3% of a mean formation energy) in 6 of them, by at most 0.8 eV. The larger ones among them had had about 50 to 65 starts on PET-MAD, where later ones have 112."], "first_starts_that_became_something_else_on_PET-MAD": {"CH3CCH* + H*": 1}, "formation_energy_eV": {"reaction": "3 CH4(g) → CH3CH2C* + 3.5 H2(g)", "rev-vdW-DF2": 2.56, "r²SCAN+rVV10": 2.96, "optB88-vdW": 2.49, "RPBE": 3.48, "range": "0.99 eV, 34% of their mean size (0.47 eV without RPBE)", "signs": "agree"}, "in_rev-vdW-DF2": {"bonded": "C to 2 Al and 1 Ta", "bonds_to_the_slab_Å": {"C1–Al(s)": [1.97, 1.97], "C1–Ta(s)": [2.23]}, "own_bonds_Å": {"C1–C2": 1.52, "C2–H3": 1.11, "C2–H4": 1.11, "C2–C5": 1.53, "C5–H6": 1.1, "C5–H7": 1.1, "C5–H8": 1.1}, "bader_charge_e": -1.77, "bader_charges_e": {"C1": -1.75, "C2": 0.07, "H3": -0.03, "H4": -0.03, "C5": 0.03, "H6": -0.01, "H7": -0.02, "H8": -0.02}, "work_function_eV": {"clean": 4.01, "with_it": 4.04}, "d_band_centre_of_the_bonded_atoms_when_clean_eV": 0.47, "largest_move_of_a_slab_atom_Å": 0.19, "wavenumbers_cm-1": "57 92 136 211 259 364 478 485 766 894 1028 1036 1068 1224 1259 1351 1398 1435 1439 2815 2835 2921 2982 2996", "poses_and_their_eV_above_it_on_the_structures_mesh": [["C to 2 Al and 1 Ta", 0.0], ["C to 2 Al and 1 Ta", 0.07]], "structure_Å": "C1 0.00 0.00 0.80; C2 0.01 0.60 2.19; H3 -0.86 1.27 2.31; H4 0.89 1.26 2.30; C5 0.01 -0.42 3.34; H6 0.02 0.08 4.32; H7 -0.88 -1.06 3.29; H8 0.89 -1.08 3.28; Ta(s) 0.00 1.08 -1.16; Al(s) 1.46 -1.13 0.11; Al(s) -1.46 -1.13 0.12"}, "run_times": ["a search for a fragment's poses with the learned potential PET-MAD (92 atoms): 442 s on 16 vCPUs (Intel Xeon).", "relaxations with a learned potential, and not DFT (92 atoms): 32 s on one shared H100.", "rev-vdW-DF2 relaxation of a slab, 4 runs (84 to 92 atoms): 35 to 121 s each on 16 vCPUs (AMD EPYC, Intel Xeon).", "rev-vdW-DF2 single point on a slab, with a search for lower electronic states, 3 runs (84 to 92 atoms): 18 to 278 s each on 16 vCPUs (AMD EPYC).", "r²SCAN+rVV10 single point on a slab, with a search for lower electronic states, 2 runs (84 to 92 atoms): 126 to 146 s each on 16 vCPUs (AMD EPYC).", "optB88-vdW single point on a slab, with a search for lower electronic states, 2 runs (84 to 92 atoms): 29 to 127 s each on 16 vCPUs (AMD EPYC, Intel Xeon).", "RPBE single point on a slab, with a search for lower electronic states, 2 runs (84 to 92 atoms): 28 to 110 s each on 16 vCPUs (AMD EPYC, Intel Xeon).", "rev-vdW-DF2 force constants of an adsorbate by finite differences in the DFT code, 2 runs (92 atoms): 420 to 457 s each on 16 vCPUs (AMD EPYC)."]}